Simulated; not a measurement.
{"formula": "CuNiCr4Se8", "space_group": "F-43m", "property": "orbital make-up of the electronic states", "method": {"name": "r²SCAN, with Löwdin's projections of the states", "program": "our DFT code", "known_error": "In our tests on 61 crystals, our DFT code and VASP agreed within 0.05 eV on a centre and 1 point on a share nine times in ten, but another choice of orbitals often changes a share by 10 to 60% of itself, and typically moves a centre by 0.1 eV, or by 0.3 for an early metal's d and 0.7 for a metal's p."}, "notes": ["Our DFT code projects the states on free atoms' orbitals, made orthogonal by Löwdin's method, and our own script averages over energy, so counts and shares are approximate.", "A shell's centre is the mean energy of the middle 80% of its filled states, over all its element's atoms, and its marks are the means around their 10% and 90% points. Its count includes its share of the bonds, so a formally empty shell has one too.", "Energies are from the Fermi level, and states are counted down to −12 eV, or −17 for Cr 3d and Se 4p. A shell may have gaps between its marks, so its centre is a mean and needn't be a level. Weight in a distant band can pull a mark far out, and the centre too.", "Densities of states are of both spins, and are converged to about 5%, except beside narrow peaks and in dips. Those at the Fermi level are averaged over about 0.1 eV, so beside a steep edge they take in its tail.", "The rest of the states lies in shells that aren't named, such as most elements' outer s, or in no orbital, as between the atoms. Most metals' empty p shells aren't projected on, so their neighbours' counts and shares take in part of that weight.", "These states are calculated without spin–orbit coupling, which would split Se 4p.", "The remaining notes are on the crystal's structure and ground state.", "Without a U, r²SCAN can turn an insulating sulfide or selenide with moments into a metal, as r²SCAN did GaV₄S₈ in our tests, though most such metals had no gap in HSE06 either.", "r²SCAN can give a metal moments that are too large, or that the real one lacks, and can choose the wrong order."], "structure": {"cell": {"a": 10.362}, "sites": [["Cu", "4a", 0, 0, 0], ["Ni", "4c", 0.25, 0.25, 0.25], ["Cr", "16e", 0.6259, 0.6259, 0.6259], ["Se", "16e", 0.3811, 0.3811, 0.3811], ["Se", "16e", 0.8676, 0.8676, 0.8676]], "relaxed_in": "r²SCAN", "starting_structure": "a calculated one from the Materials Project"}, "values": {"filled_shells": {"Cu 3d": {"electrons_per_atom": 9.7, "centre_eV": -2.18, "lower_mark_eV": -3.7, "upper_mark_eV": -0.9}, "Ni 3d": {"electrons_per_atom": 8.6, "centre_eV": -2.34, "lower_mark_eV": -4.1, "upper_mark_eV": -0.8}, "Cr 3d": {"electrons_per_atom": 4.8, "centre_eV": -2.2, "lower_mark_eV": -4.9, "upper_mark_eV": -1.0}, "Se 4p": {"electrons_per_atom": 4.6, "centre_eV": -3.17, "lower_mark_eV": -5.2, "upper_mark_eV": -1.0}}, "states_at_the_fermi_level_per_eV_per_atom": 0.36, "mean_states_per_eV_per_atom_in_ranges_from_the_fermi_level": {"−1.5 to 0 eV": 0.9, "−0.3 to 0 eV": 0.31, "0 to 0.3 eV": 0.36, "0 to 1.5 eV": 0.19}, "shares_at_the_fermi_level_percent": {"Ni 3d": 41, "Se 4p": 34, "Cr 3d": 15, "Cu 3d": 3, "the rest": 6}, "states_at_the_fermi_level_per_eV_per_atom_of_its_element": {"Cu 3d": 0.16, "Ni 3d": 2.09, "Cr 3d": 0.2, "Se 4p": 0.22}}, "ground_state": {"method": "r²SCAN", "program": "our DFT code", "energy_above_hull_meV_per_atom": 2, "magnetic_order": "ferrimagnetic"}, "notes_on_the_results": {"notes": ["Within 1.5 eV of the Fermi level the density of states, per eV and atom and averaged over about 0.1 eV, is highest (2.16) at −1.35 eV. It stays above half of that from −2.18 to −1.18 eV, which reaches beyond those 1.5 eV. Unaveraged, it is under 0.002, as in a gap or a very light band, from about +0.91 to +1.11 eV."]}, "run_times": {"this_property": ["Our DFT code, r²SCAN single point with density of states (14 atoms, 6×6×6 k-mesh, 11×11×11 k-mesh for the density of states, spin-polarised): 81 s on 16 vCPUs (AMD EPYC)."]}}